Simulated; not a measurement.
{"formula": "CeN", "space_group": "Fm-3m", "property": "the band gap in LAK, TASK, mTASK or HLE17, semilocal stand-ins for a hybrid", "method": {"name": "a meta-GGA made for gaps, starting from the crystal as relaxed in r²SCAN", "program": "VASP 6.6.1", "settings": {"functional": "HLE17"}, "in_general": "Each meta-GGA is self-consistent on the ground state's structure and magnetic order, without spin–orbit coupling. In our tests against measured gaps, mean errors for s–p semiconductors and wide-gap insulators were: TASK +0.1 and −0.5 eV, mTASK +0.4 and +0.5, LAK −0.2 and −2.4, HLE17 −0.3 and −1.7, and r²SCAN −0.6 and −2.5. All were low for oxides with empty d shells, and TASK averaged −0.7 in oxides and fluorides. VASP gives the levels, and our own scripts find the band edges. Any check in GPAW calls Libxc through a wrapper of our own for LAK and HLE17, and makes some of its PAW files afresh."}, "values": {"band_gap_in_HLE17_in_eV": null, "excess_of_the_least_direct_gap_over_the_band_gap_in_HLE17_in_eV": null}, "structure": {"cell": {"a": 5.08}, "sites": [["Ce", "4a", 0, 0, 0], ["N", "4b", 0.5, 0.5, 0.5]], "relaxed_in": "r²SCAN", "starting_structure": "a measured one from the Crystallography Open Database"}, "notes_on_the_results": {"notes": ["Band gap in HLE17, by VASP, on the structure and in the magnetic order that r²SCAN gave: not settled, since the run in r²SCAN from which it starts did not keep the ground state's moments."]}, "run_times": {"this_calculation": ["VASP, r²SCAN starting ground state, with its SCF unconverged (2 atoms, 9×9×9 k-mesh, spin-polarised): 94 s on 16 vCPUs (Intel Xeon)."]}}